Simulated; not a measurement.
{"formula": "NaLi5Br6", "space_group": "C2/m", "property": "refractive index and optical absorption", "method": {"name": "r²SCAN by independent particles, moved to HSE06's gap, without excitons, local fields, phonons or spin–orbit coupling", "program": "dft", "known_error": "In our tests on 54 crystals with direct gaps over 1.2 eV, it missed the refractive index measured below the gap by 3% on average, while Abbe numbers were about a quarter too high, and absorption near the edge was often only half the measured."}, "notes": ["The onsets rest on HSE06's gap, which is too narrow in such halides, and leave out excitons, which lower a real edge and so take back part of that error. In our tests on five, that gap lay from 1.5 eV under the measured edge of absorption to 0.3 above it.", "The remaining notes are on the crystal's structure and ground state.", "The gap of a halide in r²SCAN is typically 25 to 35% too narrow, by our tests."], "caution": "Some of these results are doubtful; see the notes after them.", "values": {"refractive_index_at_long_wavelengths": 1.79, "electronic_permittivity": 3.21, "refractive_index_at_589_nm": 1.82, "birefringence_at_long_wavelengths": 0.0, "birefringence_at_589_nm": 0.0, "abbe_number": 37, "onset_of_direct_absorption_at_1_per_μm_eV": 6.01, "onset_above_band_gap_eV": 0.02, "onset_of_direct_absorption_at_10_per_μm_eV": 6.69, "direct_absorption_at_589_nm_per_μm": 0, "efficiency_of_an_ideal_solar_cell_0.5_μm_thick_by_direct_absorption_percent": 0.0}, "structure": {"cell": {"a": 6.819, "b": 11.823, "c": 6.811, "beta": 109.44}, "sites": [["Na", "2a", 0, 0, 0], ["Li", "2d", 0, 0.5, 0.5], ["Li", "4g", 0, 0.3323, 0], ["Li", "4h", 0, 0.1674, 0.5], ["Br", "4i", 0.258, 0, 0.7396], ["Br", "8j", 0.2418, 0.3274, 0.7461]], "relaxed_in": "r²SCAN", "starting_structure": "a calculated one from the Alexandria database"}, "ground_state": {"method": "r²SCAN", "program": "dft", "energy_above_hull_meV_per_atom": 14, "magnetic_order": "none"}, "notes_on_the_results": {"notes": ["Every transition is moved up by 0.36 eV, which makes the least direct gap 6.00 eV, as in HSE06. That is also its band gap.", "The transition across r²SCAN's least direct gap, at Γ, is allowed: its Kane energy 2|p|²/m is 11.99 eV, as a mean over polarisations. That is summed over the 3 transitions within about 0.03 eV of the lowest.", "The polarisations' onsets lie close together: their spread, from where one reaches 1 per μm to where all do, is 0.01 eV.", "Up to 13 eV, the mean ε₂, smoothed by 0.1 eV, has peaks of 8.6 at 8.7 eV and 7.1 at 10.2 eV.", "Spin–orbit coupling, which is left out, narrows the least direct gap by 0.19 eV, and may move the onsets by as much."]}, "run_times": {"this_property": ["HSE06 single point with band energies (12 atoms, 3×3×3 k-mesh, bands at 7 k-points): 14 s on 16 vCPUs (Intel Xeon).", "r²SCAN single point with independent-particle optics (12 atoms, 4×4×4 k-mesh, 86 bands, k·p interpolation between the k-points): 76 s on 4 vCPUs (Intel Xeon).", "r²SCAN single point with independent-particle optics (12 atoms, 4×4×4 k-mesh, 1 k-point for the optics, 32 empty bands): 17 s on 4 vCPUs (Intel Xeon).", "Together these used 9.9 vCPU-minutes."]}}